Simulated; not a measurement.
{"formula": "Y7ScO12", "space_group": "C2/c", "property": "electronic permittivity and Born charges", "method": {"name": "HSE06 perturbation theory, with the ions held, on the structure from r²SCAN", "program": "dft", "known_error": "In our tests of HSE06 on 19 crystals without moments, the electronic permittivity was typically 2% from the measured one, and at worst 35% too low."}, "notes": ["The indices and the reflectance, at normal incidence, hold well below the gap and above the vibrations, and the polarisability is by Clausius and Mossotti's relation. A single permittivity is a mean over directions, and the single index and the reflectance follow from the mean electronic permittivity. The principal indices are listed lowest first, and the birefringence is their spread.", "Tensors have x along a and y in the plane of a and b, and a Born tensor is that of the atom at its site's listed position, with a row for each direction of the field. An element's sites are numbered in the structure's order.", "The structure's stability wasn't tested in HSE06.", "The remaining notes are on the crystal's structure and ground state.", "The gap in r²SCAN is typically 20 to 30% too narrow, by our tests."], "structure": {"cell": {"a": 14.833, "b": 10.518, "c": 10.51, "beta": 134.84}, "sites": [["Y", "4a", 0, 0, 0], ["Y", "4e", 0, 0.2203, 0.25], ["Y", "4e", 0, 0.7117, 0.25], ["Y", "8f", 0.216, 0.2514, 0.7176], ["Y", "8f", 0.2461, 0.4981, 0.5302], ["Sc", "4b", 0, 0.5, 0], ["O", "8f", 0.0903, 0.3738, 0.4571], ["O", "8f", 0.1003, 0.1314, 0.7436], ["O", "8f", 0.1262, 0.364, 0.0338], ["O", "8f", 0.1314, 0.1403, 0.2296], ["O", "8f", 0.1356, 0.41, 0.7628], ["O", "8f", 0.1408, 0.1008, 0.5104]], "relaxed_in": "r²SCAN", "starting_structure": "an ordered model of a disordered alloy, made by putting other elements into a structure from the Materials Project or the Crystallography Open Database and relaxing it with the learned potential PET-OMat"}, "values": {"electronic_permittivity": 3.56, "refractive_index": 1.89, "principal_refractive_indices": [1.885, 1.886, 1.887], "birefringence": 0.003, "reflectance_below_the_gap": 0.094, "electronic_polarisability_Å3_per_formula_unit": 31.9, "electronic_permittivity_tensor": [[3.56, 0, 0], [0, 3.56, 0], [0, 0, 3.55]], "born_charges_e": [{"site": "Y1", "mean": 3.75, "tensor": [[3.32, -0.63, 0.08], [-0.64, 3.77, -0.03], [0, 0.07, 4.18]]}, {"site": "Y2", "mean": 3.62, "tensor": [[3.32, 0, -0.3], [0, 3.51, 0], [-0.21, 0, 4.02]]}, {"site": "Y3", "mean": 3.57, "tensor": [[3.97, 0, -0.22], [0, 3.49, 0], [-0.27, 0, 3.26]]}, {"site": "Y4", "mean": 3.59, "tensor": [[3.49, 0.18, 0.06], [0.24, 3.88, -0.31], [0.04, -0.26, 3.41]]}, {"site": "Y5", "mean": 3.59, "tensor": [[3.7, -0.27, 0.19], [-0.23, 3.39, -0.22], [0.19, -0.29, 3.69]]}, {"site": "Sc", "mean": 3.72, "tensor": [[4.2, -0.03, -0.08], [0.08, 3.71, 0.63], [0, 0.65, 3.25]]}, {"site": "O1", "mean": -2.42, "tensor": [[-2.32, 0.16, 0.03], [0.13, -2.67, -0.22], [0, -0.32, -2.27]]}, {"site": "O2", "mean": -2.42, "tensor": [[-2.35, 0.32, -0.06], [0.23, -2.68, 0.03], [-0.01, 0.01, -2.24]]}, {"site": "O3", "mean": -2.41, "tensor": [[-2.35, 0.18, -0.16], [0.21, -2.28, 0.24], [-0.2, 0.14, -2.6]]}, {"site": "O4", "mean": -2.43, "tensor": [[-2.68, -0.13, -0.22], [-0.21, -2.29, -0.13], [-0.16, -0.1, -2.33]]}, {"site": "O5", "mean": -2.41, "tensor": [[-2.22, 0.05, 0.17], [0.11, -2.27, -0.09], [0.24, -0.08, -2.75]]}, {"site": "O6", "mean": -2.42, "tensor": [[-2.67, 0.15, 0.24], [0.15, -2.34, -0.13], [0.14, -0.07, -2.26]]}]}, "ground_state": {"method": "r²SCAN", "program": "dft", "energy_above_hull_meV_per_atom": 14, "magnetic_order": "none"}, "run_times": {"this_property": ["HSE06 single point (40 atoms, 4 k-points): 22 s on 16 vCPUs (AMD EPYC).", "HSE06 DFPT permittivity and Born charges with their ground state (40 atoms, 4 k-points): 8.0 min on 16 vCPUs (AMD EPYC).", "Together these used 2.2 vCPU-hours."]}}